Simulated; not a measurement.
{"formula": "Na2Ru(NO)(NO2)4(OH)·2H2O", "space_group": "C2/m", "property": "refractive index and optical absorption", "method": {"name": "r²SCAN by independent particles, moved to HSE06's gap, without excitons, local fields, phonons or spin–orbit coupling", "program": "dft", "known_error": "In our tests on 54 crystals with direct gaps over 1.2 eV, it missed the refractive index measured below the gap by 3% on average, while Abbe numbers were about a quarter too high, and absorption near the edge was often only half the measured."}, "notes": ["If this gap lies between the filled and the empty d levels of Ru, excitations within that shell can absorb light far below it.", "The onsets share the error of HSE06's gap. In our tests on 13 compounds of Ru, Rh or Os without moments, to which it gave under 2.3 eV, HSE06's gap was always wider than the measured one, by 0.35 eV on average.", "Coordinates of k are in the reciprocal axes of the conventional cell.", "The remaining notes are on the crystal's structure and ground state.", "The gap in r²SCAN is typically 20 to 30% too narrow, by our tests."], "caution": "Some of these results are doubtful; see the notes after them.", "values": {"refractive_index_at_long_wavelengths": 1.82, "electronic_permittivity": 3.31, "refractive_index_at_589_nm": 1.89, "refractive_index_at_589_nm_by_polarisation": {"at 13° from c": 1.72, "along b": 1.74, "at 44° from a": 2.18}, "birefringence_at_long_wavelengths": 0.393, "birefringence_at_589_nm": 0.454, "abbe_number": 15, "onset_of_direct_absorption_at_1_per_μm_eV": 3.7, "onset_above_band_gap_eV": 0.17, "onset_of_direct_absorption_at_10_per_μm_eV": 4.28, "direct_absorption_at_589_nm_per_μm": 0, "efficiency_of_an_ideal_solar_cell_0.5_μm_thick_by_direct_absorption_percent": 0.5}, "structure": {"cell": {"a": 12.622, "b": 14.349, "c": 7.517, "beta": 121.33}, "sites": [["Na", "4e", 0.25, 0.25, 0], ["Na", "4g", 0, 0.1086, 0], ["Ru", "4i", 0.2654, 0, 0.5031], ["N", "4i", 0.4245, 0, 0.689], ["N", "8j", 0.2142, 0.3946, 0.6706], ["N", "8j", 0.2306, 0.1029, 0.6655], ["H", "4i", 0.0418, 0, 0.3621], ["H", "8j", 0.0163, 0.2093, 0.686], ["H", "8j", 0.0428, 0.2794, 0.2364], ["O", "4i", 0.0881, 0, 0.2919], ["O", "4i", 0.4723, 0, 0.1859], ["O", "8j", 0.0173, 0.2294, 0.8094], ["O", "8j", 0.1268, 0.1077, 0.6418], ["O", "8j", 0.1326, 0.3359, 0.5796], ["O", "8j", 0.1859, 0.3432, 0.2135], ["O", "8j", 0.2164, 0.1087, 0.1374]], "relaxed_in": "r²SCAN", "starting_structure": "a measured one from the Crystallography Open Database"}, "ground_state": {"method": "r²SCAN", "program": "dft", "energy_above_hull_meV_per_atom": 85, "magnetic_order": "none"}, "notes_on_the_results": {"notes": ["Every transition is moved up by 1.07 eV, which makes the least direct gap 3.53 eV, as in HSE06. That is also its band gap, to within 0.02 eV.", "The transition across r²SCAN's least direct gap, at a point near k = (0.47, 0, −0.5), is forbidden or nearly so: its Kane energy 2|p|²/m is under 0.01 eV. The first transition at that point whose mean Kane energy is 1 eV or more lies 0.81 eV higher.", "Some polarisation reaches 1 per μm at 3.66 eV, but from 4.09 to 4.24 eV none does, and only at 4.48 eV do they all. The first polarisation lies perpendicular to the bc plane and the last at 6° from c, 83° apart. In between, the strongest absorption falls back to 0.10 per μm, at 4.17 eV.", "Up to 11 eV, the mean ε₂, smoothed by 0.1 eV, has 5 peaks, of which the lowest in energy and the most prominent are 4.7 at 4.3 eV, 9.5 at 5.4 eV, 4.0 at 6.5 eV and 1.7 at 8.7 eV.", "A weaker band lies below the main absorption, and the onset at 1 per μm may be either's."]}, "run_times": {"this_property": ["HSE06 single point with band energies (50 atoms, 3×3×3 k-mesh, bands at 7 k-points): 41 s on 32 vCPUs (AMD EPYC).", "r²SCAN single point with independent-particle optics (50 atoms, 36 k-points, 279 bands, k·p interpolation between the k-points): 44 s on 16 vCPUs (AMD EPYC).", "r²SCAN single point with independent-particle optics (50 atoms, 36 k-points, 1 k-point for the optics, 78 empty bands): 14 s on 16 vCPUs (AMD EPYC).", "Together these used 37 vCPU-minutes."]}}